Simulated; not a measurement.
{"formula": "AgZnGaS3", "space_group": "Cm", "property": "point defect", "of": {"defect": "Zn on Ga's site"}, "method": {"name": "DD-RSH-CAM supercell at one k-point, with the atoms held where r²SCAN left them after a search in PBEsol, and corrected for its size", "program": "VASP 6.6.1, with our DFT code for the band gap and the permittivities, and pydefect 0.10.1 for the correction"}, "notes": ["Charges from +1 to −1 were calculated, in a supercell of 48 atoms whose images lie 9.5 Å apart. There, at one mean-value k-point, away from Γ, VASP relaxed eight defect structures with PBEsol, and then, with r²SCAN, the best at each charge that the defect held. A relaxation stops, often at its first step in the second functional, once it is predicted to gain under 4 meV more in the first or 8 meV in the second, and that gain is counted. One that runs out of steps may have up to 50 meV left. The size correction (after Kumagai and Oba) uses a static permittivity of 8.6 to 9.4 by axis.", "The remaining notes are on the crystal's structure and ground state.", "r²SCAN puts Cu's and Ag's filled d levels too high, so such a compound's gap is typically 0.6 to 1.1 eV too narrow, and can close."], "caution": "Some of these results are doubtful; see the notes after them.", "values": {"stable_charges": null, "transition_levels": null}, "structure": {"cell": {"a": 12.933, "b": 3.798, "c": 5.666, "beta": 115.86}, "sites": [["Ag", "2a", 0, 0, 0], ["Zn", "2a", 0.3326, 0, 0.3155], ["Ga", "2a", 0.6638, 0, 0.6643], ["S", "2a", 0.1777, 0, 0.4378], ["S", "2a", 0.4986, 0, 0.6981], ["S", "2a", 0.8182, 0, 0.0662]], "relaxed_in": "r²SCAN", "starting_structure": "a calculated one, made by putting other elements into a structure from the Materials Project or the Crystallography Open Database and relaxing it with the learned potential PET-OMat"}, "ground_state": {"method": "r²SCAN", "program": "our DFT code", "energy_above_hull_meV_per_atom": 22, "magnetic_order": "none"}, "notes_on_the_results": {"notes": ["VASP then ran DD-RSH-CAM on three of the defect's structures and on the perfect cell, with the atoms held. Those are the states that were stable in r²SCAN or might become so, and the hybrid hasn't tested any other charge. The valence-band top is the perfect cell's highest level, moved by r²SCAN's step from its k-point to the true top, and the gap of 2.5 eV is DD-RSH-CAM's by our DFT code. DD-RSH-CAM's share of exact exchange falls from 100% at short range to 17% at long range, which is the inverse of the crystal's electronic permittivity, and is half way between at 0.4 Å.", "Its levels in DD-RSH-CAM aren't settled, since not every run finished soundly.", "Counting from the valence-band top, the study from r²SCAN's energies, in HSE06's gap of 1.9 eV, has (0/−1) at 0.45 eV. That puts (0/−1) 1.48 eV below HSE06's conduction-band bottom. Not all of that study's levels are settled.", "These further numbers aren't settled. By DD-RSH-CAM's own states, at 0 and −1, (0/−1) lies 0.53 eV above the valence-band top."], "on_the_method": {"known_error": "This sort of defect wasn't checked systematically, but donors' levels deeper than 0.1 eV were 0.4 eV from measured ones on average, and anion vacancies' 0.2 eV."}}, "run_times": {"this_property": ["Our DFT code, r²SCAN DFPT permittivity and Born charges with their ground state (6 atoms, 200 k-points, 1,372-point k-mesh for the density and further k-points of its own for the field's response): 51 s on 16 vCPUs (AMD EPYC).", "Our DFT code, RPA@r²SCAN dielectric matrix at one q-point with its ground state (6 atoms, 6 k-points, 1,124 empty bands, 150 eV screening cutoff): 25 s on 16 vCPUs (Intel Xeon).", "Our DFT code, DD-RSH-CAM single point (6 atoms, 135 k-points): 2.5 min on 16 vCPUs (Intel Xeon).", "Our DFT code, DD-RSH-CAM's screened stand-in single point with band energies (6 atoms, 135 k-points, bands at 1 k-point): 59 s on 16 vCPUs (Intel Xeon).", "Our DFT code, r²SCAN single point (6 atoms, 64 k-points): 4 s on 4 vCPUs (AMD EPYC 9R45).", "Our DFT code, HSE06 single point with band energies (6 atoms, 135 k-points, bands at 1 k-point): 69 s on 16 vCPUs (Intel Xeon).", "Our DFT code, r²SCAN single point with band energies (6 atoms, 135 k-points, bands at 4 k-points): 13 s on 4 vCPUs (Intel Xeon).", "Our DFT code, r²SCAN DFPT Γ-point phonons, permittivity and Born charges with their ground state (6 atoms, 200 k-points, 1,372-point k-mesh for the density and further k-points of its own for the field's response): 49 s on 16 vCPUs (AMD EPYC).", "pydefect, finite-size charge corrections, 16 runs: 1 to 3 s each on 4 vCPUs, summing to 31 s.", "Its runs, timed or not, include those on the perfect crystal, and the semilocal search for the defect's structures."]}}